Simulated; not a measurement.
{"formula": "Ag2O3", "space_group": "Fdd2", "property": "point defect", "of": {"defect": "O vacancy", "site": ["O", "16b", 0.0173, 0.3323, 0.1199]}, "method": {"name": "DD-RSH-CAM supercell at one k-point, with the atoms held where r²SCAN left them after a search in PBEsol, and corrected for its size, with a higher spin's energy counted from its closed shell's by a second code", "program": "VASP 6.6.1, with our DFT code for the band gap and the permittivities, our DFT code for the energy of a higher spin against its closed shell, and pydefect 0.10.1 for the correction", "known_error": "Seven anion vacancies' levels were 0.2 eV from measured ones on average. None of those checks against measurement had a state whose energy was counted from its closed shell's by a second code, as one is here."}, "notes": ["In our tests on nine oxides of Zn, Cd or main-group metals, DD-RSH-CAM's gap was always wider than the measured one, by 0.7 eV on average. So this gap may be too wide, and levels may lie nearer one edge or both than is given.", "The remaining notes are on the crystal's structure and ground state.", "In our tests on oxides and fluorides of Cu or Ag that is beyond divalent, the gap in r²SCAN was typically 45 to 65% narrower than HSE06's, which may itself be too wide."], "caution": "Some of these results are doubtful; see the notes after them.", "structure": {"cell": {"a": 10.495, "b": 12.902, "c": 3.695}, "sites": [["Ag", "16b", 0.1175, 0.2035, 0], ["O", "8a", 0, 0, 0.0864], ["O", "16b", 0.0173, 0.3323, 0.1199]], "relaxed_in": "r²SCAN", "starting_structure": "a measured one from the Crystallography Open Database"}, "values": {"host_band_gap_eV": 1.94, "stable_charges": null, "transition_levels": [{"charges": "+2/+1", "above_valence_band_eV": 0.89, "below_conduction_band_eV": 1.04}]}, "ground_state": {"method": "r²SCAN", "program": "our DFT code", "energy_above_hull_meV_per_atom": 86, "magnetic_order": "none"}, "notes_on_the_results": {"notes": ["Charges from +2 to −2 were calculated, in a supercell of 80 atoms whose images lie 10.5 Å apart. There, at one mean-value k-point, away from Γ, VASP relaxed 13 defect structures with PBEsol, and then, with r²SCAN, the best at each charge that the defect held. A relaxation stops, often at its first step in the second functional, once it is predicted to gain under 4 meV more in the first or 8 meV in the second, and that gain is counted. One that runs out of steps may have up to 50 meV left. The size correction (after Kumagai and Oba) uses a static permittivity of 9.2 to 15.6 by axis. Of two sites it is on the one that is lowest at a charge of +2, by 0.41 eV in PBEsol. Its other charges were started only there, and on another site its levels may differ.", "VASP then ran DD-RSH-CAM on five of the defect's structures and on the perfect cell, with the atoms held. Those are the states that were stable in r²SCAN or might become so, and the hybrid hasn't tested any other charge. The valence-band top is the perfect cell's highest level, moved by r²SCAN's step from its k-point to the true top, and the gap of 1.9 eV is DD-RSH-CAM's by our DFT code. DD-RSH-CAM's share of exact exchange falls from 100% at short range to 9% at long range, which is the inverse of the crystal's electronic permittivity, and is half way between at 0.3 Å.", "A charge of −1 isn't counted, since its last carriers are probably the band's own, which only so small a cell holds near the defect.", "As the Fermi level rises through the gap, the defect's charge seems to go from +2 to +1, then −1. (+2/+1) lies 0.89 eV above the valence-band top and 1.04 eV below the conduction-band bottom. (+1/−1) isn't settled: at a charge of 0, a further electron may well be held like the one before it, but this method can't show by how much. Whatever that state's energy, the charges +1 and −1 cross 1.73 eV above the valence-band top and 0.20 eV below the conduction-band bottom, so the donor level is at least that deep. The charge of −1 may not be stable at all, since the state at a charge of 0 may lie lower.", "Counting from the valence-band top, the study from r²SCAN's energies, in HSE06's gap of 1.8 eV, has (+2/+1) at 0.90 eV; (+1/0) not settled. That puts (+2/+1) 0.85 eV below HSE06's conduction-band bottom.", "At a charge of +2, with two unpaired electrons and 44% of the atoms' spin on one O and one Ag, one Ag atom nearby moves 1.0 Å, and then has 4 O at 1.98 to 2.05 Å, while one other Ag atom moves 1.0 Å. At a charge of +1, with one unpaired electron and 67% of the atoms' spin on one Ag and two O, one Ag atom nearby moves 1.0 Å, and then has 4 O at 1.98 to 2.05 Å, while one other Ag atom moves 1.0 Å. At a charge of −1, with one unpaired electron and 59% of the atoms' spin on three O and three Ag, its 3 nearest Ag (at first 2.02 to 2.05 Å away) move by up to 0.3 Å outwards and 0.2 Å inwards.", "Where a closed shell's last filled and first empty orbitals lay close in energy and were at least partly localised, our DFT code relaxed it in r²SCAN both without spin and as a triplet. For the charge of +2, where they lay 0.41 eV apart, the triplet lies 1.10 eV higher than the closed shell once the spread carriers have moved with the band edges (0.24 eV higher before). Our DFT code then ran DD-RSH-CAM on both spins, each held at its own structure in r²SCAN. The higher spin's energy is VASP's for the closed shell plus our DFT code's difference, and its atoms' spins are our DFT code's, by Hirshfeld's partition. In DD-RSH-CAM the triplet at +2 is 0.15 eV lower than the closed shell, and takes its place. At the closed shell's structure instead, the triplet lies 0.38 eV higher than the closed shell. No state with opposed spins and no net moment was sought.", "At a charge of +2, DD-RSH-CAM leaves a force of 1.0 eV/Å, net of any in the perfect cell, on an atom, so that state might gain up to some tenths of an eV by relaxing. At a charge of −1 a carrier has a wide orbital, which in so small a cell gains up to 0.16 eV too much by exchange with itself, so it may be bound that much less.", "These further numbers aren't settled. By DD-RSH-CAM's own states, at +2, +1, 0, −1 and −2, (+1/0) lies 0.17 eV inside the conduction band.", "Each charge's spin was chosen at a k-point that splits degenerate levels, and in PBEsol unless another came close there or a triplet was run as above, so a higher one may be the true one. Only the nearest neighbours are listed, so longer bonds may be left out."]}, "run_times": {"this_property": ["Our DFT code, r²SCAN DFPT permittivity and Born charges with their ground state (10 atoms, 192 k-points, further k-points of its own for the field's response): 16 s on 16 vCPUs (AMD EPYC).", "Our DFT code, RPA@r²SCAN dielectric matrix at one q-point with its ground state (10 atoms, 3 k-points, 1,123 empty bands, 150 eV screening cutoff): 14 s on 16 vCPUs (AMD EPYC).", "Our DFT code, DD-RSH-CAM single point (10 atoms, 192 k-points): 67 s on 16 vCPUs (AMD EPYC).", "Our DFT code, DD-RSH-CAM's screened stand-in single point with band energies (10 atoms, 192 k-points, bands at 5 k-points): 2.1 min on 16 vCPUs (AMD EPYC).", "Our DFT code, r²SCAN single point (10 atoms, 81 k-points): 11 s on 4 vCPUs (AMD EPYC).", "Our DFT code, HSE06 single point with band energies (10 atoms, 192 k-points, bands at 5 k-points): 1.9 min on 16 vCPUs (AMD EPYC).", "Our DFT code, r²SCAN single point with band energies (10 atoms, 192 k-points, bands at 4 k-points): 13 s on 4 vCPUs (AMD EPYC).", "Our DFT code, r²SCAN DFPT Γ-point phonons, permittivity and Born charges with their ground state (10 atoms, 192 k-points, further k-points of its own for the field's response): 2.8 min on 4 vCPUs (Intel Xeon Platinum 8488C).", "pydefect, finite-size charge corrections, 21 runs: 2 to 4 s each on 4 vCPUs, summing to 50 s.", "Our DFT code, r²SCAN relaxation of a supercell's atoms, to compare its spins, 2 runs (79 atoms, 1 k-point): 30 s (1 step) and 23 min (spin-polarised, 8 steps) on 4 vCPUs (Intel Xeon).", "Our DFT code, DD-RSH-CAM single point of a supercell, to compare its spins, 3 runs (79 atoms, 1 k-point): from 11 min to 48 min (spin-polarised) on 4 vCPUs (Intel Xeon), summing to 97 min.", "Its runs, timed or not, include those on the perfect crystal, and the semilocal search for the defect's structures."]}}